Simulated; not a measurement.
{"formula": "Ta5Al3", "space_group": "Cmmm", "property": "optical response and colour of a metal", "method": {"name": "r²SCAN", "program": "dft", "known_error": "In our tests on 21 metals, its reflectance near 633 nm missed the measured one by 4 percentage points in the median, but by 19 to 28 in copper, TiN and AuAl₂, and in an earlier test by 38 in VN."}, "notes": ["The spectrum is that of independent particles, without local fields or spin–orbit coupling. The free electrons' damping isn't calculated, but taken as 0.1 eV. The transitions between bands are smeared by 0.1 eV, and their lifetimes, which would smooth peaks and dips, are left out.", "A reflectance is a flat surface's at normal incidence, and the colour is that of its mirror reflection in daylight. They and ε are means over polarisations. The film is free-standing and has that mean ε, and the sunlight is AM1.5G. The sphere is far smaller than the wavelength, and a value for a range is a mean over photon energy.", "The lowest plasmon is taken as the first energy at which ε₁ rises through zero with an ε₂ under 2, or under 5 if that zero is sharp. The strongest peak of energy loss can lie far higher. Over 8 eV ε₁ often grazes zero, so the plasmon can be many eV wide, and another zero could have counted. Its energy hasn't been tested against measurement."], "caution": "The crystal's structure or ground state is in some doubt; see the notes after the results.", "values": {"unscreened_plasma_energy_of_free_electrons_eV": 3.8, "least_unscreened_plasma_energy_over_polarisations_eV": 3.55, "polarisation_of_plasmon_and_onset": "along c", "lowest_plasmon_eV": 19.43, "interband_onset_eV": null, "reflectance_percent": {"450 nm": 51, "550 nm": 55, "633 nm": 56, "650 nm": 56}, "permittivity_at_633_nm": {"ε1": 3.3, "ε2": 26}, "interband_ε2": {"0.5 eV": 58, "0.75 eV": 48, "1 eV": 39, "1.25 eV": 32, "1.5 eV": 29, "2 eV": 25, "3 eV": 18, "5 eV": 9.8}, "colour_CIELAB": {"L*": 79, "a*": 0, "b*": 3, "C*": 3}, "sunlight_absorbed_by_an_opaque_piece_percent": 42, "daylight_through_a_10_nm_film_percent": 19, "width_of_hyperbolic_range_eV": 0.0, "absorption_of_a_small_sphere_in_water_um2_per_um3": {"400 to 700 nm": 12, "700 to 1350 nm": 4.5}, "mean_interband_ε2_from_800_to_2500_nm": 40}, "structure": {"cell": {"a": 8.578, "b": 8.713, "c": 3.642}, "sites": [["Ta", "2a", 0, 0, 0], ["Ta", "4e", 0.25, 0.25, 0], ["Ta", "4h", 0.2565, 0, 0.5], ["Al", "2b", 0.5, 0, 0], ["Al", "4j", 0, 0.2486, 0.5]], "relaxed_in": "r²SCAN", "starting_structure": "a calculated one from the Alexandria database"}, "ground_state": {"method": "r²SCAN", "program": "dft", "energy_above_hull_meV_per_atom": 72, "magnetic_order": "none"}, "notes_on_the_results": {"notes": ["The free electrons' plasma energy is 3.80 eV (3.7 along a, 3.6 along b and 4.1 along c). The plasmon is given for light polarised along c, where the crystal conducts best. That polarisation's ε₁ first rises through zero at 1.03 eV, but with an ε₂ of 35 that is too damped to count as a plasmon. The lowest zero that is sharp, or has little loss, is the plasmon at 19.43 eV.", "For light polarised along c, the ε₂ of the transitions between bands is already over 1 at 0.3 eV, the lowest energy that is looked at, so no onset is given. A clear window, in which it stays under 1 just above the plasmon, is looked for only where the plasmon lies under 5 eV.", "At 633 nm, depending on the polarisation, it reflects 54% along a, 58% along b and 55% along c, a contrast of 5 points by the unrounded values.", "The absorption of a small sphere of it in water has no strong, clear peak between 0.5 and 5 eV, but rises to 56 μm² per μm³ by 5 eV. The sphere's plasmon needs ε₁ near −3.5 and a small ε₂.", "From 2.72 eV to 4.52 eV, ε₁ is negative for one polarisation and positive for another, and that is the widest of several such stretches. But to count as hyperbolic it has to be larger in size than ε₂ in both, and no such range is 0.05 eV wide. Within that stretch it comes nearest at 3.72 eV, where ε is −2.2 + 16i along a, −2.4 + 15i along b and 2.6 + 16i along c.", "The remaining notes are on the crystal's structure and ground state.", "Another structure of this formula, one from Alexandria in space group I4/mcm, lies 28 meV per atom below the crystal."]}, "run_times": {"this_property": ["r²SCAN single point with independent-particle optics (8 atoms, 400 k-points, 200-point k-mesh for the optics, 104 bands, k·p interpolation between the k-points): 90 s on 4 vCPUs (Intel Xeon)."]}}